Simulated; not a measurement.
{"formula": "BaNiO2", "space_group": "Cmcm", "property": "Seebeck coefficient against doping and temperature", "of": {"carriers": "holes"}, "method": {"name": "Boltzmann equation at a constant relaxation time, on r²SCAN+U's bands with spin–orbit coupling", "program": "The DFT code and BoltzTraP2 26.3.1", "known_error": "In our only tests with gaps over 1 eV in r²SCAN, on three oxides and TiCoSb, whose gaps reach 2.2 eV, it fell short of all 14 measured coefficients, typically by a third."}, "notes": ["BoltzTraP2 interpolated the bands from 317 k-points that symmetry leaves distinct, and misses further points near the edges by about 1 meV.", "Each mass is that of one parabolic band with as many holes and the same conductivity or Seebeck coefficient.", "While one sign of carrier conducts, the coefficient depends on how the relaxation time changes with energy, and not on its length. The second set of values has scattering in proportion to the density of states, which in doped crystals missed measurements by more, nearly always falling short, and sometimes had the wrong sign.", "Doping only moves the Fermi level in the static crystal's bands, which is crude at 10²¹ per cm³. Phonon drag and polarons are left out, and whether the crystal can be so doped or so heated isn't calculated.", "The remaining notes are on the crystal's structure and ground state.", "In a compound of low-spin Fe, Co or Ni without moments, the gap in r²SCAN+U can be too wide as well as too narrow."], "caution": "Some of these results are doubtful; see the notes after them.", "values": {"net_doping_per_cm3": [1e+18, 1e+19, 1e+20, 1e+21], "seebeck_coefficient_microvolt_per_K": {"300 K": [648, 451, 260, 105], "600 K": [741, 543, 346, 158], "900 K": [778, 580, 382, 186]}, "seebeck_coefficient_with_scattering_by_density_of_states_microvolt_per_K": {"300 K": [574, 377, 190, 70], "600 K": [696, 498, 305, 148], "900 K": [760, 562, 365, 184]}, "seebeck_coefficient_by_axis_microvolt_per_K": {"a": {"300 K": [626, 428, 235, 57], "600 K": [687, 489, 290, 90], "900 K": [717, 521, 322, 123]}, "b": {"300 K": [598, 400, 205, 18], "600 K": [660, 462, 263, 66], "900 K": [730, 535, 339, 176]}, "c": {"300 K": [653, 456, 265, 111], "600 K": [747, 549, 352, 163], "900 K": [783, 585, 386, 189]}}, "conductivity_over_relaxation_time_1e18_per_ohm_m_s": {"300 K": [0.016, 0.16, 1.6, 14], "600 K": [0.014, 0.14, 1.4, 13], "900 K": [0.013, 0.13, 1.3, 12]}, "conductivity_over_relaxation_time_by_axis_1e18_per_ohm_m_s": {"a": {"300 K": [0.0051, 0.051, 0.49, 3.3], "600 K": [0.0032, 0.032, 0.31, 2.2], "900 K": [0.0022, 0.022, 0.22, 1.6]}, "b": {"300 K": [0.002, 0.019, 0.18, 0.81], "600 K": [0.00097, 0.0096, 0.091, 0.53], "900 K": [0.00063, 0.0063, 0.061, 0.44]}, "c": {"300 K": [0.042, 0.42, 4.1, 38], "600 K": [0.038, 0.38, 3.7, 36], "900 K": [0.035, 0.35, 3.5, 34]}}, "undoped_seebeck_coefficient_microvolt_per_K": {"900 K": 97}, "undoped_seebeck_coefficient_with_scattering_by_density_of_states_microvolt_per_K": {"900 K": 240}, "undoped_seebeck_coefficient_by_axis_microvolt_per_K": {"a": {"900 K": -767}, "b": {"900 K": -952}, "c": {"900 K": 416}}, "undoped_conductivity_over_relaxation_time_1e18_per_ohm_m_s": {"900 K": 0.00035}, "undoped_conductivity_over_relaxation_time_by_axis_1e18_per_ohm_m_s": {"a": {"900 K": 0.00018}, "b": {"900 K": 8.5e-05}, "c": {"900 K": 0.00077}}, "undoped_carriers_of_each_sign_per_cm3": {"900 K": 1.5e+16}, "fermi_level_below_the_valence_band_top_eV": {"300 K": [-0.13, -0.07, 0.0, 0.09], "600 K": [-0.32, -0.2, -0.08, 0.07], "900 K": [-0.53, -0.35, -0.17, 0.04]}, "conductivity_mass_in_electron_masses": {"300 K": [1.7, 1.7, 1.8, 2.0], "600 K": [2.0, 2.0, 2.0, 2.2], "900 K": [2.2, 2.2, 2.2, 2.4]}, "seebeck_mass_in_electron_masses": {"300 K": [3.3, 3.3, 3.4, 3.8], "600 K": [3.4, 3.4, 3.4, 3.3], "900 K": [3.0, 3.0, 3.0, 2.8]}, "highest_power_factor_over_relaxation_time_1e10_W_per_m_K2_s": {"300 K": 16, "600 K": 32, "900 K": 41}, "doping_at_that_power_factor_per_cm3": {"300 K": 7e+20, "600 K": 9e+20, "900 K": 1e+21}, "seebeck_coefficient_at_that_power_factor_microvolt_per_K": {"300 K": 127, "600 K": 167, "900 K": 186}, "gap_of_these_bands_eV": 1.71}, "structure": {"cell": {"a": 5.73, "b": 9.231, "c": 4.749}, "sites": [["Ba", "4c", 0, 0.3456, 0.25], ["Ni", "4a", 0, 0, 0], ["O", "8g", 0.2196, 0.0804, 0.25]], "relaxed_in": "r²SCAN+U (U = 2.4 eV on Ni)", "starting_structure": "a calculated one from the Materials Project"}, "ground_state": {"method": "r²SCAN+U", "program": "dft", "energy_above_hull_meV_per_atom": 22, "magnetic_order": "none"}, "notes_on_the_results": {"notes": ["The bands have a gap of 1.71 eV, against a gap of 1.71 eV without spin–orbit coupling.", "Within 0.3 eV of their top, the valence bands have maxima at Γ (one valley).", "The undoped values hang on the gap, and the coefficient above all on the assumption that electrons and holes have the same relaxation time. At 900 K they hold only for a perfect crystal, since a real one's defects can outnumber so few carriers. At 900 K the coefficient can be tens of μV/K off, since the sums count no state over 18 kT from the Fermi level. At 300 and 600 K the gap is too wide for the sums to give them.", "The values without an axis are for grains of all orientations side by side. It can conduct under 5% as well along a and along b as it does at best, so the coefficient there is of little use.", "The highest power factor is sought among the dopings of 10¹⁷ to 10²¹ per cm³ that give the coefficient the carriers' own sign, and leave the Fermi level within 0.5 eV of the gap. At 900 K it is still rising at one of those limits."]}, "run_times": {"this_property": ["r²SCAN+U+SOC single point with band energies, 3 runs (8 atoms, 72 k-points): from 21 s (bands at 60 k-points) to 47 s (bands at 203 k-points) on 16 vCPUs (AMD EPYC), summing to 94 s.", "BoltzTraP2, band interpolation and Boltzmann transport (8 atoms, 8 bands, 317 irreducible k-points): 5 s on 4 vCPUs (Intel Xeon).", "BoltzTraP2, band interpolation and search for valleys (8 atoms, 8 bands, 317 irreducible k-points): 3 s on 4 vCPUs (Intel Xeon).", "Together these used 26 vCPU-minutes."]}}